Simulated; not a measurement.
{"fragment": "Ru(tmm)(CO)3", "formula": "RuC7H6O3", "covered_by": "tmm*, 4 in the cell, or 2.4 a nm²", "abbreviations": {"tmm": "trimethylenemethane, C4H6"}, "face": "Ru(10-15)", "about": "Part of a network of reactions for the thermal atomic layer deposition of Ru on itself. The slab was cut from the crystal at rev-vdW-DF2's lattice (a = 2.711, c = 4.276 Å), and is 7.2 Å thick, with its lowest 50% of atoms held. It has narrow (0001) terraces, between steps of both close-packed sorts. In rev-vdW-DF2's tests of this slab with Cl, CO and an adatom, a finer k-mesh than the energies' moved an energy of adsorption by up to 0.01 eV (0.6%), a wider cell (where the site was the same) by 0.01 eV (0.6%), and more held layers by 0.13 eV (7.0%), where the percentages are of those energies' mean size.", "method": "Plane-wave PAW DFT in our DFT code. rev-vdW-DF2 made the structures and vibrations, from starts that learned potentials proposed, and r²SCAN+rVV10, optB88-vdW and RPBE are single points on those structures. optB88-vdW is close kin to rev-vdW-DF2, so their agreement shows little. RPBE has no dispersion, so it binds large fragments too weakly, to the slab and to each other. A star marks what is adsorbed. Energies are electronic, with no zero-point energy unless they say so. PET-MAD ran with D3 dispersion. The slab is Ru100, with its lowest 50 atoms held, in a cell of 1.69 nm² by 25 Å, with a dipole correction. Its k-mesh is 2×2 shifted for structures and 2×2 shifted for energies, which are extrapolated from a Gaussian smearing of 0.2 eV. Each energy had a search for lower electronic states. rev-vdW-DF2's also tested for a magnet, and the other methods have spin only where it found one. In a bond or a structure the slab's atoms are marked (s) and the layer's (l), and z is from the slab's highest atom under the layer alone. Atoms count as bonded within 1.22 times the sum of their covalent radii plus 0.1 Å, and hollows of different stacking aren't told apart. Wavenumbers are with the slab held still, so by the reduced mass the stretch of a bond to one of its atoms is too low, by up to about half where that atom is much the lighter. The layer is held still too, so the stretch of a heavy atom's bond to one of its light atoms can be several times too low. The layer's copies are spectators, and whatever the equation names is added to them. Every structure has that same count, which stay whole on the slab but are arranged anew, and its energy is taken against the layer alone, as its own search arranged it, which needn't be the lowest way. What is added can squeeze the spectators into the rest of a small cell, which can cost more than on a wide face at this coverage. Only a metal atom that is added, bare or in a complex, may bond to spectators, and not if one of its ligands is their like. Any other bond to one counts as another species, and so as another step. Whether such a layer would form, or last at a process's temperature, isn't tested here.", "the_layer_alone_in_rev-vdW-DF2": {"copies_by_their_bonds": {"C to 1 Ru (×4)": 3, "C to 1 Ru (×3)": 1}}, "known_errors": ["Against 9 binding energies of H, O and small molecules on Ru, Rh and Ir, derived from measurements, the mean absolute error was 0.33 eV (29% of the mean size) in rev-vdW-DF2, 0.49 (43%) in r²SCAN+rVV10, 0.33 (29%) in optB88-vdW and 0.29 (25%) in RPBE. In rev-vdW-DF2, all of them were too strong. RPBE's error is mostly that of NH₃ and two alkanes, which it binds too weakly or not at all. In rev-vdW-DF2, 7 differences between them of over 0.2 eV (0.61 on average) were 25% off, and 100% had the right sign. So rev-vdW-DF2 missed our pass mark (0.2 eV and 25%, with differences under 50% off and 85% right in sign). Trends between faces are barely tested. No measured case had a halogen, a precursor or a large ligand, or was on Mo or a compound.", "In all 26 whole reactions that were checked against tabulated enthalpies (of metal halides, carbonyls and RuO₄), all four methods put the way from the gaseous precursor to the film too far uphill, by a mean 1.6 to 1.9 eV a molecule (47% to 57% of the mean size). Their spread doesn't show this error, and how it's shared among the steps is unknown.", "That check is of clean faces. Among spectators only two values were checked, water's binding among O on Ru and CO's barrier to burning among O on Rh (with 0.44 of a layer, against the measured 0.5), and the mean absolute error was 0.18 eV (20% of the mean size) in rev-vdW-DF2, 0.33 (37%) in r²SCAN+rVV10, 0.18 (21%) in optB88-vdW and 0.27 (30%) in RPBE. These are too few for a pass.", "A lower arrangement may exist. A fragment that is no step's reactant has seldom had such a start.", "Of 161 random states and tops on covered faces, a search twice as long from another seed found one lower by over 0.1 eV for 29 (18%), by 1.12 eV at most, and only a higher one for 25. It found one for 1 of the 2 that had none.", "In 14 random cases with no spin in the narrower cells, VASP's r²SCAN+rVV10 gave the saddles' heights over their two ends within 0.008 eV of this program's on average (1.0% of their mean size), and 0.04 eV at worst."], "search": "The learned potential PET-MAD relaxed 56 starts, and then 32 changes to the lowest. The starts brought the free molecule down onto the layer or into a hole in it, or took its poses from the clean face, so a lower form may lie behind a barrier. Some were set aside, as it broke up (1 start). Another learned potential relaxed the lowest again. DFT relaxed 5 of the proposed structures. The given state is from one that was taken from the path of a step.", "reaction": "Ru(tmm)(CO)3(g) → Ru(tmm)(CO)3*", "its_energy_eV": {"covered": {"rev-vdW-DF2": -3.28, "r²SCAN+rVV10": -3.92, "optB88-vdW": -2.95, "RPBE": 0.98, "range": "4.90 eV, 176% of their mean size (0.97 eV without RPBE)", "signs": "differ, but only by RPBE's"}, "clean": {"rev-vdW-DF2": -4.77, "r²SCAN+rVV10": -5.42, "optB88-vdW": -4.58, "RPBE": -2.24}}, "rise_from_the_clean_face_eV": {"rev-vdW-DF2": 1.49, "r²SCAN+rVV10": 1.51, "optB88-vdW": 1.64, "RPBE": 3.22, "range": "1.73 eV, 88% of their mean size (0.15 eV without RPBE)", "signs": "agree"}, "entrance": "PET-MAD pressed the molecule through the layer onto the slab and lifted it off in several ways, and DFT relaxed only the highest point of the lowest one or two, with the height of its centre held and springs that keep its bonds from stretching far, which can raise it. A point whose layer then moved by over 0.8 Å is passed over, so the easiest way in may be lower. It lay 4.9 Å from the slab, and at -0.27 eV against the free molecule in rev-vdW-DF2. So no clear barrier over the gas was seen, but the potential may hide one further in. The layer moved by up to 0.4 Å in that relaxation, so a point further in may lie higher.", "in_rev-vdW-DF2": {"bonded": "Ru to 5 Ru; C to 1 Ru (×3); C to 2 Ru; O to 1 Ru; C to 4 Ru", "bonded_on_the_clean_face": "Ru to 5 Ru; C to 1 Ru (×4); C to 2 Ru; O to 1 Ru", "bonds_to_the_slab_Å": {"Ru1–Ru(s)": [2.62, 2.65, 2.69, 2.75, 2.86], "C6–Ru(s)": [2.16], "C9–Ru(s)": [2.16], "C12–Ru(s)": [2.04, 2.46], "O13–Ru(s)": [2.21], "C14–Ru(s)": [2.11], "C16–Ru(s)": [2.16, 2.17, 2.22, 2.27]}, "own_bonds_Å": {"Ru1–C2": 2.17, "C2–C5": 1.44, "C5–C6": 1.45, "C5–C9": 1.46, "Ru1–C12": 1.94, "C12–O13": 1.24, "Ru1–C14": 2.04, "C14–O15": 1.19, "Ru1–O17": 2.33, "C16–O17": 1.28}, "bader_charge_e": -1.67, "bader_charges_e": {"Ru1": 0.56, "C2": -0.13, "C5": -0.06, "C6": -0.16, "C9": -0.16, "C12": 0.49, "O13": -1.12, "C14": 0.74, "O15": -1.12, "C16": 0.29, "O17": -1.09}, "work_function_eV": {"the_layer_alone": 4.22, "with_it": 4.38}, "wavenumbers_cm-1": "86 115 138 154 168 175 183 196 199 216 236 299 314 338 348 355 360 369 390 394 420 441 456 458 490 555 600 663 701 748 846 896 920 976 985 1011 1043 1253 1285 1315 1405 1424 1435 1443 1746 2963 2991 3006 3052 3068 3085", "to_the_nearest_spectators_Å": ["H8–H(l) 1.62", "H10–H(l) 1.70", "O15–H(l) 2.20"], "structure_Å": "Ru1 0.00 0.00 0.67; C2 0.54 0.56 2.70; H3 -0.17 1.30 3.08; H4 0.57 -0.37 3.28; C5 1.79 1.03 2.19; C6 2.89 0.11 1.97; H7 2.75 -0.88 2.43; H8 3.86 0.56 2.23; C9 2.06 2.44 1.90; H10 1.49 3.15 2.50; H11 3.13 2.69 1.91; C12 -1.19 1.50 0.40; O13 -2.18 1.99 0.99; C14 -1.75 -0.75 1.40; O15 -2.34 -0.80 2.43; C16 1.76 -2.01 0.11; O17 0.95 -2.08 1.11; Ru(s) -0.66 1.36 -1.55; Ru(s) 0.68 -1.05 -1.63; Ru(s) -2.07 -1.00 -0.67; Ru(s) 1.34 2.40 -0.14; Ru(s) 2.61 0.01 -0.17; Ru(s) -3.30 1.50 -0.85; Ru(s) 1.91 -3.41 -1.54; Ru(s) 3.87 -2.36 -0.20; H(l) 5.34 0.36 1.61; H(l) -0.11 3.68 2.28; H(l) -3.22 -2.81 2.58"}, "doubts": ["Some of these results are doubtful; see the notes after them."], "notes_on_the_results": {"doubts": ["Ru(tmm)(CO)3* has a ligand that touches its Ru only by another atom than the usual C, which is 2.73 Å away.", "On PET-MAD 10 of 64 starts of Ru(tmm)(CO)3* on the clean face broke up, so it may split as it lands. Its state is only the lowest that stayed whole."]}, "run_times": ["a search for a fragment's layers with the learned potential PET-MAD (200 atoms): 4,009 s on 16 vCPUs (Intel Xeon).", "anneals by molecular dynamics, and relaxations with a learned potential, and not DFT (140 atoms): 66 s on one shared H100.", "relaxations with a learned potential, and not DFT, 2 runs (140 to 157 atoms): 1 to 2 s each on one shared H100.", "rev-vdW-DF2 relaxation of a slab in our DFT code, 9 runs (140 to 157 atoms): 264 to 930 s each on 16 vCPUs (AMD EPYC, Intel Xeon).", "rev-vdW-DF2 single point on a slab in our DFT code, with a search for lower electronic states, 6 runs (140 to 157 atoms): 64 to 1,107 s each on 16 vCPUs (AMD EPYC, Intel Xeon).", "a search for a fragment's poses with the learned potential PET-MAD (117 atoms): 899 s on 16 vCPUs (AMD EPYC).", "a search for a fragment's poses among spectators with the learned potential PET-MAD (157 atoms): 2,025 s on 16 vCPUs (Intel Xeon).", "r²SCAN+rVV10 single point on a slab in our DFT code, with a search for lower electronic states, 4 runs (140 to 157 atoms): 327 to 1,556 s each on 16 vCPUs (AMD EPYC, Intel Xeon).", "optB88-vdW single point on a slab in our DFT code, with a search for lower electronic states, 4 runs (140 to 157 atoms): 104 to 259 s each on 16 vCPUs (AMD EPYC, Intel Xeon).", "RPBE single point on a slab in our DFT code, with a search for lower electronic states, 4 runs (140 to 157 atoms): 62 to 184 s each on 16 vCPUs (AMD EPYC, Intel Xeon).", "rev-vdW-DF2 force constants of an adsorbate by finite differences in our DFT code, 3 runs (157 atoms): 1,446 to 4,007 s each on 16 vCPUs (AMD EPYC, Intel Xeon).", "rev-vdW-DF2 relaxation with a molecule's height held in our DFT code, with the learned potential PET-MAD choosing the steps, 2 runs (157 atoms): 457 to 703 s each on 16 vCPUs (AMD EPYC, Intel Xeon)."]}